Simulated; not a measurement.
{"formula": "LaAsP", "space_group": "P2_1/c", "property": "spin–orbit splittings at the band edges", "method": {"name": "r²SCAN with spin–orbit coupling", "program": "dft", "known_error": "In our tests on 11 semiconductors with no atom heavier than tellurium, r²SCAN's split-off energies were typically 5% under the measured ones (in Carrier and Wei, arXiv:cond-mat/0403409), while its gaps are usually too narrow, and its spin splittings have had only one test against measurement (Sakano et al., arXiv:1205.3005)."}, "notes": ["The bands, and so the gap, were made self-consistent with spin–orbit coupling, with no atom moved.", "The crystal has an inversion, which with time reversal keeps every level twofold, so no band's spins are split.", "Coordinates of k are in the reciprocal axes of the conventional cell."], "caution": "The crystal's structure or ground state is in some doubt; see the notes after the results.", "values": {"r²SCAN_gap_without_the_coupling_eV": 0.21, "r²SCAN_gap_with_the_coupling_eV": 0.19, "valence_top_at": "zone-boundary point k = (0.5, 0, 0)", "conduction_bottom_at": "zone-boundary point k = (0, 0.5, 0.5)", "valence_spin_splitting_meV": 0, "valence_spin_splitting_coefficient_α_eV_Å": 0, "conduction_spin_splitting_meV": 0, "conduction_spin_splitting_coefficient_α_eV_Å": 0}, "structure": {"cell": {"a": 4.172, "b": 6.858, "c": 10.583, "beta": 106.2}, "sites": [["La", "4e", 0.0884, 0.1782, 0.3582], ["As", "4e", 0.2857, 0.627, 0.4496], ["P", "4e", 0.4701, 0.1575, 0.668]], "relaxed_in": "r²SCAN", "starting_structure": "a calculated one, made by putting other elements into a structure from the Materials Project or the Crystallography Open Database and relaxing it with the learned potential PET-OMat"}, "ground_state": {"method": "r²SCAN", "program": "dft", "energy_above_hull_meV_per_atom": 29, "magnetic_order": "none"}, "notes_on_the_results": {"notes": ["Without the coupling, neither edge is a threefold level that lies clear of the other bands, so no split-off energy is given.", "The remaining notes are on the crystal's structure and ground state.", "In r²SCAN, a gap as narrow as this crystal's is often half the real one, or less."]}, "run_times": {"this_property": ["r²SCAN+SOC single point with band energies (12 atoms, 48 k-points, with a search for the band edges over many further k-points): 19 s on 16 vCPUs (AMD EPYC)."]}}